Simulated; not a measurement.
{"formula": "CrN", "space_group": "Fm-3m", "property": "the elastic constants, and the bulk, shear and Young's moduli", "method": {"name": "small strains, starting from the crystal as relaxed in r²SCAN", "program": "our DFT code", "run_in": "r²SCAN", "as_run": ["Our DFT code strained the relaxed crystal, in r²SCAN."], "in_general": "The cell is strained slightly along each independent direction, its atoms are relaxed, and the elastic constants are read from the stresses, in the ground state's own method and magnetic order. The moduli are Hill's means for a dense polycrystal at 0 K. They say how a perfect crystal gives at first, and nothing of when it yields or breaks. Our DFT code, VASP or ABINIT gives the forces and stresses, and our own scripts fit the constants to them. Outside our DFT code they also relax the atoms, and they correct VASP's stress for its cutoff."}, "notes": ["Our DFT code strained the relaxed crystal, in r²SCAN."], "values": {"bulk_modulus_in_GPa": 268, "shear_modulus_in_GPa": 194, "Young's_modulus_in_GPa": 468}, "structure": {"cell": {"a": 4.142}, "sites": [["Cr", "4a", 0, 0, 0], ["N", "4b", 0.5, 0.5, 0.5]], "relaxed_in": "r²SCAN", "starting_structure": "a measured one from the Crystallography Open Database"}, "notes_on_the_results": {"notes": ["Elastic constants in GPa (atoms relaxed under strains of about 1%, averaged over magnetic domains): C₁₁ = 609, C₁₂ = 97.7, C₄₄ = 161.", "A polycrystal, by Hill's mean: bulk modulus 268 GPa, shear modulus 194 GPa, Young's modulus 468 GPa, Poisson's ratio 0.21."]}, "run_times": {"this_calculation": ["Our DFT code, r²SCAN relaxation in a fixed cell for the elastic constants, 7 runs (8 atoms, 4,416 k-points, spin-polarised): from 2.0 min (3 steps) to 9.7 min (4 steps) on 16 vCPUs (Intel Xeon), summing to 34 min."]}}